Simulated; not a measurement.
{"formula": "ZrNiP", "space_group": "P6_3/mmc", "property": "orbital make-up of the electronic states", "method": {"name": "r²SCAN, with Löwdin's projections of the states", "program": "our DFT code", "known_error": "In our tests on 61 crystals, our DFT code and VASP agreed within 0.05 eV on a centre and 1 point on a share nine times in ten, but another choice of orbitals often changes a share by 10 to 60% of itself, and typically moves a centre by 0.1 eV, or by 0.3 for an early metal's d and 0.7 for a metal's p."}, "notes": ["Our DFT code projects the states on free atoms' orbitals, made orthogonal by Löwdin's method, and our own script averages over energy, so counts and shares are approximate.", "A shell's centre is the mean energy of the middle 80% of its filled states, over all its element's atoms, and its marks are the means around their 10% and 90% points. Its count includes its share of the bonds, so a formally empty shell has one too.", "Energies are from the Fermi level, and states are counted down to −12 eV, or −17 for Zr 4d and P 3p. A shell may have gaps between its marks, so its centre is a mean and needn't be a level. Weight in a distant band can pull a mark far out, and the centre too.", "Densities of states are of both spins, and are converged to about 5%, except beside narrow peaks and in dips. Those at the Fermi level are averaged over about 0.1 eV, so beside a steep edge they take in its tail.", "The rest of the states lies in shells that aren't named, such as most elements' outer s, or in no orbital, as between the atoms. Most metals' empty p shells aren't projected on, so their neighbours' counts and shares take in part of that weight."], "values": {"filled_shells": {"Zr 4d": {"electrons_per_atom": 3.2, "centre_eV": -2.79, "lower_mark_eV": -7.5, "upper_mark_eV": -0.4}, "Ni 3d": {"electrons_per_atom": 8.8, "centre_eV": -2.64, "lower_mark_eV": -4.8, "upper_mark_eV": -1.2}, "P 3p": {"electrons_per_atom": 3.9, "centre_eV": -4.75, "lower_mark_eV": -6.6, "upper_mark_eV": -1.5}}, "states_at_the_fermi_level_per_eV_per_atom": 0.56, "mean_states_per_eV_per_atom_in_ranges_from_the_fermi_level": {"−1.5 to 0 eV": 0.66, "−0.3 to 0 eV": 0.47, "0 to 0.3 eV": 0.51, "0 to 1.5 eV": 0.33}, "shares_at_the_fermi_level_percent": {"Zr 4d": 55, "Ni 3d": 33, "P 3p": 5, "the rest": 7}, "states_at_the_fermi_level_per_eV_per_atom_of_its_element": {"Zr 4d": 0.92, "Ni 3d": 0.56, "P 3p": 0.092}}, "structure": {"cell": {"a": 3.729, "c": 7.336}, "sites": [["Zr", "2a", 0, 0, 0], ["Ni", "2c", "1/3", "2/3", 0.25], ["P", "2d", "1/3", "2/3", 0.75]], "relaxed_in": "r²SCAN", "starting_structure": "a calculated one from the Alexandria database"}, "ground_state": {"method": "r²SCAN", "program": "our DFT code", "energy_above_hull_meV_per_atom": 0, "magnetic_order": "none"}, "notes_on_the_results": {"notes": ["Within 1.5 eV of the Fermi level the density of states, per eV and atom and averaged over about 0.1 eV, is highest (1.19) at −1.20 eV. Within 1.5 eV of the Fermi level it is lowest (0.15) at +0.90 eV."]}, "run_times": {"this_property": ["Our DFT code, r²SCAN single point with density of states (6 atoms, 605 k-points, 3,600-point k-mesh for the density of states): 21 s on 4 vCPUs (AMD EPYC)."]}}